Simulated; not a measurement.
{"formula": "Ca2MgN2", "space_group": "P2_1/c", "property": "spin–orbit splittings at the band edges", "method": {"name": "r²SCAN with spin–orbit coupling", "program": "dft", "known_error": "In our tests on 11 semiconductors with no atom heavier than tellurium, r²SCAN's split-off energies were typically 5% under the measured ones (in Carrier and Wei, arXiv:cond-mat/0403409), while its gaps are usually too narrow, and its spin splittings have had only one test against measurement (Sakano et al., arXiv:1205.3005)."}, "notes": ["The bands, and so the gap, were made self-consistent with spin–orbit coupling, with no atom moved.", "The crystal has an inversion, which with time reversal keeps every level twofold, so no band's spins are split.", "The remaining notes are on the crystal's structure and ground state.", "The gap in r²SCAN is typically 20 to 30% too narrow, by our tests."], "structure": {"cell": {"a": 6.273, "b": 8.143, "c": 6.187, "beta": 97.3}, "sites": [["Ca", "4e", 0.0682, 0.1326, 0.1973], ["Ca", "4e", 0.3343, 0.6326, 0.9464], ["Mg", "4e", 0.3732, 0.1132, 0.8865], ["N", "4e", 0.2715, 0.5938, 0.558], ["N", "4e", 0.2793, 0.1577, 0.5504]], "relaxed_in": "r²SCAN", "starting_structure": "a calculated one from the Materials Project"}, "values": {"r²SCAN_gap_without_the_coupling_eV": 1.93, "r²SCAN_gap_with_the_coupling_eV": 1.93, "valence_top_at": "Γ", "conduction_bottom_at": "Γ", "valence_spin_splitting_meV": 0, "valence_spin_splitting_coefficient_α_eV_Å": 0, "conduction_spin_splitting_meV": 0, "conduction_spin_splitting_coefficient_α_eV_Å": 0}, "ground_state": {"method": "r²SCAN", "program": "dft", "energy_above_hull_meV_per_atom": 61, "magnetic_order": "none"}, "notes_on_the_results": {"notes": ["Without the coupling, neither edge is a threefold level that lies clear of the other bands, so no split-off energy is given."]}, "run_times": {"this_property": ["r²SCAN+SOC single point with band energies (20 atoms, 36 k-points, with a search for the band edges over many further k-points): 19 s on 16 vCPUs (AMD EPYC)."]}}